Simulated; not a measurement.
{"formula": "In2Te3", "space_group": "I4_1md", "property": "point defect", "of": {"defect": "Sn on In's site"}, "method": {"name": "r²SCAN+rVV10 supercell at one k-point, searched from several starting structures in PBEsol, corrected for its size, and set against HSE06's band edges", "program": "VASP 6.6.1, with our DFT code for the band edges and the permittivity, and pydefect 0.10.1 for the correction", "known_error": "Twenty donors' levels were 0.15 eV from measured ones on average, but the seven deeper than 0.1 eV were 0.4 off and the worst 1.4, and localised holes were up to 0.8 eV too deep; formation energies were 0.5 eV off for Schottky and Frenkel pairs, nearly all in halides, and a like calculation of neutral oxygen vacancies was 0.8 eV off."}, "notes": ["Charges from +1 to −1 were calculated, in a supercell of 50 atoms whose images lie 12.4 Å apart. There, at one mean-value k-point, away from Γ, VASP relaxed twelve defect structures with PBEsol, and then, with r²SCAN+rVV10, the best at each charge that the defect held. A relaxation stops, often at its first step in the second functional, once it is predicted to gain under 4 meV more in the first or 8 meV in the second, and that gain is counted. One that runs out of steps may have up to 50 meV left. The size correction (after Kumagai and Oba) uses a static permittivity of 8.1 to 9.8 by axis.", "The remaining notes are on the crystal's structure and ground state.", "The gap in r²SCAN+rVV10 is typically 20 to 30% too narrow, by our tests.", "With spin–orbit coupling a gap in r²SCAN+rVV10 is usually too narrow, so it needn't be nearer the real one than the gap without."], "caution": "Some of these results are doubtful; see the notes after them.", "values": {"host_band_gap_eV": 1.92, "stable_charges": [1, 0, -1], "transition_levels": [{"charges": "+1/0", "above_valence_band_eV": 0.86, "below_conduction_band_eV": 1.06}, {"charges": "0/-1", "above_valence_band_eV": 1.05, "below_conduction_band_eV": 0.86, "kind": "hole localised at the defect"}], "formation_energy_with_fermi_level_at_valence_band_top_eV": {"+1": -0.1, "0": 0.76, "-1": 1.81}, "formation_energy_with_fermi_level_in_mid_gap_eV": 0.76, "growth_for_these_energies": {"favours_the_defect": "most", "chemical_potentials_from_elements_at_0_K_eV": {"Sn": -0.61, "In": -0.96}, "in_equilibrium_with": ["the phases into which the crystal would decompose, in its place", "solid In₇Te₁₀ from the Materials Project", "solid In₆SnTe₁₀ (structure by analogy)"]}, "unpaired_electrons": {"+1": 0, "0": 1, "-1": 0}}, "structure": {"cell": {"a": 8.071, "c": 12.424}, "sites": [["In", "8b", 0, 0.2342, 0], ["Te", "4a", 0, 0, 0.6119], ["Te", "8b", 0, 0.2385, 0.2251]], "relaxed_in": "r²SCAN+rVV10", "starting_structure": "a calculated one from the Alexandria database"}, "ground_state": {"method": "r²SCAN+rVV10", "program": "our DFT code", "energy_above_hull_meV_per_atom": 39, "magnetic_order": "none"}, "notes_on_the_results": {"notes": ["Aligned by the mean electrostatic potential, HSE06's valence-band top lies 0.21 eV below r²SCAN+rVV10's, and its conduction-band bottom 0.22 eV above r²SCAN+rVV10's, whose gap is 1.48 eV with the supercell's settings. These values leave out spin–orbit coupling, which narrows the ground state's gap by 0.21 eV. Unless it is said below, a deep level stays put while those edges move, so its depth changes by that edge's shift.", "At the level (0/−1) the hole is localised on and around one Te (one with 1 In and 1 Sn neighbours). Its energy is taken from the orbital that it empties, in the distorted cell with that orbital filled, since r²SCAN would spread it out, and moves with the valence-band top from r²SCAN to HSE06. In our tests holes that spread this far over their neighbours came out 0.2 to 0.3 eV too deep in a cell of the usual size.", "At a charge of +1, it has 4 Te at 2.73 to 2.81 Å, where In had 4 Te at 2.75 to 2.85 Å. At a charge of −1, it has 4 Te at 2.97 to 3.44 Å, where In had 4 Te at 2.75 to 2.85 Å, and lies 0.7 Å off the site, and one Te atom has moved 1.2 Å off its site. At a charge of 0 the defect has the localised hole. 26% of its orbital is on one Te, with 25% on one Sn and 28% in all on two more Te, up to 5.7 Å away. The first Te's bond to In, of 2.70 Å, lengthens by 0.03 Å, and its bond to Sn, of 2.97 Å, shortens by 0.03 Å. The Te moves 0.58 Å relative to those neighbours. Of the atoms that hold it, two Te close from 6.33 to 5.71 Å.", "These energies put the crystal 33 meV per atom above its competing phases of other formulas, so it is taken as level with them, which narrows the chemical potentials' range or fixes them.", "The following capture's numbers are only for information, and aren't settled, since the carrier is loosely trapped, and in GaN such a one's emission came out 0.8 eV too low. At a charge of 0 the defect can capture an electron from the conduction-band bottom, which frees 0.86 eV. The atoms then move, by 12.9 amu^½ Å in mass-weighted distance, and give 0.41 eV to phonons, so the emission peaks at 0.46 eV. Of that relaxation, 0.07 eV is the correction for the cell's size, mostly for the ions' polarisation beyond it. The motion and its forces are only those within the cell. By the forces that set off that motion, the phonons' mean energy is 12 meV, and so the Huang–Rhys factor is 34. That makes the band 0.16 eV wide at half its height in the cold, and 0.34 eV at 300 K. The two states' parabolas cross 0.13 eV up, which is the classical barrier to capture without light. Any error in HSE06's gap passes into these energies.", "At a charge of −1 at least one starting structure didn't settle, or rearranged the whole cell, and is left out.", "With the Fermi level less than 0.10 eV above the valence-band top, or less than 0.11 eV below the conduction-band bottom, its energy is below zero, so it would form until it had pushed the Fermi level back.", "The charge 0 is stable by only 0.10 eV, which is within this method's error, so it may not be stable at all. Only the nearest neighbours are listed, so longer bonds may be left out.", "The remaining notes are on the crystal's structure and ground state.", "The crystal lies 39 meV per atom above another structure of this formula, one from our own calculations in space group Cc."]}, "run_times": {"this_property": ["Our DFT code, r²SCAN single point, 2 runs (10 atoms): 11 s (3×3×3 k-mesh) and 19 s (5×5×5 k-mesh) on 4 vCPUs (AMD EPYC).", "Our DFT code, r²SCAN single point with band energies, 2 runs (10 atoms, 3×3×3 k-mesh): 14 s (bands at 8 k-points) and 30 s (bands at 37 k-points) on 4 vCPUs (AMD EPYC).", "Our DFT code, HSE06 single point with band energies (10 atoms, 3×3×3 k-mesh, bands at 1 k-point): 50 s on 16 vCPUs (AMD EPYC).", "Our DFT code, r²SCAN single point with band energies (10 atoms, 75 k-points, bands at 4 k-points): 13 s on 4 vCPUs (AMD EPYC).", "Our DFT code, r²SCAN DFPT Γ-point phonons, permittivity and Born charges with their ground state (10 atoms, 75 k-points, further k-points of its own for the field's response): 72 s on 16 vCPUs (AMD EPYC).", "pydefect, finite-size charge corrections, 19 runs: 2 to 4 s each on 4 vCPUs (AMD EPYC), summing to 50 s.", "Its runs, timed or not, include those on the perfect crystal, and any on an element, but not those behind its hull of competing phases."]}}